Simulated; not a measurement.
{"property": "formation energy and charge levels of a defect in a 2D semiconductor or insulator", "host": "monolayer MoS₂ (2H)", "formula": "MoS2", "defect": "an adatom of Os", "symbol": "Os_ad", "series": ["Adatoms on monolayer MoS₂, with what is put in changing", "Monolayers with Os as an adatom, with the host changing"], "method": "Plane-wave PAW DFT in our DFT code, on a free-standing monolayer that repeats only in its plane, with no symmetry and no vibrations. r²SCAN+rVV10 made 99 rough relaxations in a cell of 48 sites at one k-point, from different sites, remade bonds, random moves and net spins, and from the lowest neutral shapes among 120 relaxations in a learned potential. The search had no starts from the learned potential PET-MAD. In 3,051 other cases its starts gave a neutral form over 0.1 eV (4% of a typical gap) below the other first starts' in 1.0%, and such a form of another defect in 2.4%. That test covered only neutral states. r²SCAN+rVV10 relaxed the lowest few at each charge in the main cell of 108 sites at Γ, and HSE06, which has no dispersion here, relaxed the lowest few of those, and each charge's shape at the next. r²SCAN+rVV10 also tried HSE06's lowest. rev-vdW-DF2 relaxed only r²SCAN+rVV10's lowest, or failing that HSE06's. Each of these three functionals has its own lattice, which is held. Forces were brought under 0.025 eV/Å. The charges from −2 to +2 were tried. The screened hybrid is a single point on HSE06's structure. It is r²SCAN with a share of exact exchange that follows the sheet's calculated screening, from 6% at short range to 100% at long range. Spin–orbit coupling is only in the values that name it, which are single points with any moment along the normal. Each listed charge's lowest state in the main cell was tested by our DFT code's search for lower electronic states. A charged cell is corrected to a lone defect by our own form of the dielectric-slab correction (after Komsa and others, Phys. Rev. X 4, 031044), with r²SCAN+rVV10's static polarisabilities and the far atoms' potentials.", "lab_check_and_known_error": "This kind missed its lab check for levels, sites and ionisation energies, and passed it for the type of doping. The levels were measured by tunnelling in Mo and W dichalcogenides on substrates, while these sheets are free, and are themselves uncertain by 0.1 to 0.35 eV. With spin–orbit shifts added, HSE06's one-electron levels missed 21 measured depths by 0.30 eV on average (14% of the gap, against a mark of 10%), mostly by being shallower, and ordered 87% of clearly different pairs rightly. Its charge transition levels missed 12 by 0.29 eV (15%), the screened hybrid's by 0.27 (14%), and both ordered only 55% rightly. HSE06 had the measured type of doping in 24 of 26 cases, and the site, shape or spin in 10 of 14, some of them measured on thicker crystals, and two hosts' ionisation energies missed by 3% on average. Before doubtful measurements were set aside those were 25 of 29, 10 of 15 and, for three hosts, 6%. No formation energy was checked against a measurement. In r²SCAN+rVV10, and mostly in Mo and W dichalcogenides, a cell about twice as large moved formation energies and levels by 0.02 eV on average (under 1% of the mean energy or gap), though a shallow carrier's can move by 0.2. In that functional VASP repeated 49 formation energies to 0.02 eV on average (0.7% of their mean size), and 99 levels to under 0.01 eV (0.3% of the gap). In 59 cases from across this kind, a search with three times the starts found an HSE06 state that was over 0.1 eV lower (4% of a typical gap) at 10 of 195 charges, by up to 0.85 eV, though at none in a Mo or W dichalcogenide.", "definitions": "A defect counts as named while its guests stay near their sites and no other atom leaves its own by most of a bond. Other defects of the same atoms, such as swaps, weren't searched in full. Charge transition levels are thermodynamic, between the lowest shapes and spins found at each charge, and include the weakly screened energy of charging a sheet in vacuum. Of the band gaps, only the screened hybrid's and G₀W₀'s have that energy too, so a level just beyond another method's edge (a negative depth) can be inside a free sheet's gap. The screened hybrid's depths can be a few tenths of an eV too large, as its gap is mostly wider than G₀W₀'s and lacks spin–orbit coupling. A substrate or a dielectric would narrow the gap, and make donors and acceptors shallower. A carrier spreads over the cell if its mean weight on the outer half of the atoms is over 60% of that on all. A charge that is only such a carrier isn't counted, and a method that doesn't hold a charge has no value for its levels. A defect that is positive at mid-gap acts as a donor, and one that is negative as an acceptor, while a neutral one may still be a deep trap. There two charges are given where a level lies within 0.1 eV, and a neutral defect's spread carrier counts as given up. The screening length is 2π times the in-plane polarisability. One-electron levels are Kohn–Sham eigenvalues above that method's valence band, aligned by the far atoms with no charge correction. They're among the ten bands on either side of the last filled one, less those that spread over the cell. Without spin or spin–orbit coupling each holds two electrons. HSE06's solid reservoirs have r²SCAN+rVV10's cells, which are scaled to its own minimum unless they hold layers, chains or molecules. In a limit that is rich in one of the host's elements, the monolayer sets the other's, and no further compound is considered. A method in which the monolayer is unstable against its elements has no such limits. Heights count from the bent sheet, and nearest atoms are in Å from the defect's middle, with z along the normal. Moments are Hirshfeld's. A small v is a vacancy.", "notes": ["HSE06 suits metals poorly, so its formation energies that rest on metallic Os are less sure, though the levels don't rest on that. In HSE06, r²SCAN+rVV10 and rev-vdW-DF2 that metal has a cohesion of about 7.5, 8.6 and 8.7 eV an atom.", "In HSE06 and r²SCAN+rVV10 neutral Os_ad is metastable, since the same atoms are lower as another defect, which is described at the end. No barrier between them was calculated, and no other neutral value is of that form.", "In r²SCAN+rVV10 the level to the charge +2 lies well inside the valence band, and isn't listed.", "In HSE06 the level to the charge -2 lies well inside the conduction band, and isn't listed."], "host_values": {"lattice_constants_Å": {"HSE06": [3.15], "r²SCAN+rVV10": [3.172], "rev-vdW-DF2": [3.17]}, "bonds_in_HSE06_Å": {"Mo–S": [2.39]}, "band_gap_eV": {"HSE06": 2.22, "screened hybrid": 2.75, "r²SCAN+rVV10": 1.77, "rev-vdW-DF2": 1.73, "r²SCAN+rVV10 with spin–orbit coupling": 1.73, "G₀W₀ from r²SCAN, on HSE06's structure": 2.49}, "valence_band_from_the_vacuum_eV": {"HSE06": -6.38, "screened hybrid": -6.66, "r²SCAN+rVV10": -6.16, "rev-vdW-DF2": -6.16, "r²SCAN+rVV10 with spin–orbit coupling": -6.12}, "static_screening_length_in_r²SCAN+rVV10_Å": 42.2, "formation_energy_eV_per_formula_unit": {"HSE06": -2.92, "r²SCAN+rVV10": -2.78, "rev-vdW-DF2": -2.68}}, "formation_energy_when_neutral_eV": {"caution": "Some of these results are doubtful; see the notes after them.", "from hcp Os": {"HSE06": 5.44, "r²SCAN+rVV10": 5.64, "rev-vdW-DF2": 5.58}, "notes_on_the_results": {"caution": ["At the charge 0 the same atoms were 0.4 eV lower as another defect, in HSE06, which isn't counted."]}}, "energy_released_as_the_free_neutral_atom_joins_the_sheet_eV": {"HSE06": 2.02, "r²SCAN+rVV10": 2.92, "rev-vdW-DF2": 3.13}, "charge_with_the_Fermi_level_at_mid_gap": {"HSE06": "0", "screened hybrid": "0", "r²SCAN+rVV10": "0", "rev-vdW-DF2": "0"}, "charges_stable_within_the_gap": {"HSE06": [1, 0, -1], "screened hybrid": [1, 0, -1]}, "charge_transition_levels": [{"transition": "(+1/0)", "caution": "Some of these results are doubtful; see the notes after them.", "from_the_vacuum_eV": {"HSE06": -5.59, "screened hybrid": -5.71, "r²SCAN+rVV10": -5.77, "rev-vdW-DF2": -5.91, "r²SCAN+rVV10 with spin–orbit coupling": -5.73}, "above_the_valence_band_eV": {"HSE06": 0.79, "screened hybrid": 0.95, "r²SCAN+rVV10": 0.39, "rev-vdW-DF2": 0.25, "r²SCAN+rVV10 with spin–orbit coupling": 0.39}, "below_the_conduction_band_eV": {"HSE06": 1.44, "screened hybrid": 1.8, "r²SCAN+rVV10": 1.37, "rev-vdW-DF2": 1.47, "r²SCAN+rVV10 with spin–orbit coupling": 1.34}, "notes_on_the_results": {"caution": ["At the charge +1 the same atoms were 0.7 eV lower as another defect, in r²SCAN+rVV10's rough search, which isn't counted. At the charge 0 the same atoms were 0.4 eV lower as another defect, in HSE06, which isn't counted."]}}, {"transition": "(0/-1)", "caution": "Some of these results are doubtful; see the notes after them.", "from_the_vacuum_eV": {"HSE06": -4.47, "screened hybrid": -4.55, "r²SCAN+rVV10": -4.62, "rev-vdW-DF2": -4.79, "r²SCAN+rVV10 with spin–orbit coupling": -4.6}, "above_the_valence_band_eV": {"HSE06": 1.9, "screened hybrid": 2.11, "r²SCAN+rVV10": 1.54, "rev-vdW-DF2": 1.37, "r²SCAN+rVV10 with spin–orbit coupling": 1.52}, "below_the_conduction_band_eV": {"HSE06": 0.32, "screened hybrid": 0.64, "r²SCAN+rVV10": 0.22, "rev-vdW-DF2": 0.36, "r²SCAN+rVV10 with spin–orbit coupling": 0.21}, "notes_on_the_results": {"caution": ["At the charge 0 the same atoms were 0.4 eV lower as another defect, in HSE06, which isn't counted."]}}], "agreement_of_the_methods": "HSE06, r²SCAN+rVV10 and rev-vdW-DF2 agree on the sign of the formation energy from the elements, and span 0.20 eV, or 4% of the largest. HSE06, screened hybrid, r²SCAN+rVV10 and rev-vdW-DF2 agree on its charge at mid-gap. From the vacuum, the 4 functionals' (+1/0) levels span 0.32 eV, or 14% of HSE06's gap. From the vacuum, the 4 functionals' (0/-1) levels span 0.32 eV, or 14% of HSE06's gap.", "states": [{"charge": 1, "method": "HSE06", "net_spin_μB": 3, "structure": "One Os lies 1.29 Å beyond the sheet's outer plane of atoms, in line with a site of Mo along the normal, with 3 S at 2.26 Å and 1 Mo at 2.86 Å.", "largest_moments_μB": ["Os 1.99", "Mo 0.18", "S 0.11", "S 0.11", "S 0.11", "Mo 0.06", "Mo 0.06"], "Bader_charges_e": ["Os +0.52"], "one_electron_levels_in_the_gap_eV": {"HSE06": ["0.04 (×2): up, filled, 43% on Mo, 29% on Os, 28% on S", "1.77: up, empty, 37% on Os, 35% on Mo, 28% on S", "1.63: down, empty, 38% on S, 35% on Mo, 27% on Os", "1.75 (×2): down, empty, 38% on Mo, 32% on Os, 30% on S"], "r²SCAN+rVV10 with spin–orbit coupling": ["0.03: filled", "0.12: filled", "0.17: filled", "0.96: empty", "1.04 (×2): empty", "1.21: empty"]}, "charge_correction_eV": 0.86, "nearest_atoms": ["Os 0.00 0.00 2.86", "S 0.00 1.87 1.58", "S 1.62 -0.93 1.58", "S -1.62 -0.93 1.58", "Mo 0.00 0.00 0.00"], "next_states_found": [{"higher_by_eV": {"HSE06": 0.33}, "net_spin_μB": 1, "structure": "One Os lies 1.25 Å beyond the sheet's outer plane of atoms, in line with a site of Mo along the normal, with 3 S at 2.25 Å and 1 Mo at 2.80 Å."}]}, {"charge": 0, "method": "HSE06", "net_spin_μB": 2, "structure": "One Os lies 1.13 Å beyond the sheet's outer plane of atoms, in line with a site of Mo along the normal, with 3 S at 2.22 Å and 1 Mo at 2.66 Å.", "largest_moments_μB": ["Os 1.18", "Mo 0.57"], "Bader_charges_e": ["Os +0.37"], "one_electron_levels_in_the_gap_eV": {"HSE06": ["0.39 (×3): up, filled, 36% on Mo, 33% on Os, 31% on S", "2.17: up, empty, 39% on Mo, 37% on Os, 24% on S", "0.21 (×2): down, filled, 44% on Os, 30% on S, 25% on Mo", "0.62: down, filled, 37% on S, 35% on Mo, 28% on Os", "1.84 (×2): down, empty, 43% on Mo, 29% on Os, 28% on S"], "r²SCAN+rVV10 with spin–orbit coupling": ["0.05 (×2): filled", "0.22: filled", "0.35: filled", "0.44 (×2): filled", "0.53: filled", "1.15: empty", "1.25: empty", "1.61: empty"]}, "nearest_atoms": ["Os 0.00 0.00 2.74", "S 1.70 -0.98 1.72", "S -1.70 -0.98 1.72", "S 0.00 1.96 1.71", "Mo 0.00 0.00 0.08"], "next_states_found": [{"higher_by_eV": {"HSE06": 0.44}, "net_spin_μB": 4, "structure": "One Os lies 1.37 Å beyond the sheet's outer plane of atoms, in line with a site of Mo along the normal, with 3 S at 2.28 Å and 1 Mo at 2.94 Å."}]}, {"charge": -1, "method": "HSE06", "net_spin_μB": 1, "structure": "One Os lies 1.10 Å beyond the sheet's outer plane of atoms, in line with a site of Mo along the normal, with 3 S at 2.17 and 2.19 (×2) Å and 1 Mo at 2.66 Å.", "largest_moments_μB": ["Os 0.62", "Mo 0.28", "Mo -0.06", "Mo -0.05"], "Bader_charges_e": ["Os +0.25"], "one_electron_levels_in_the_gap_eV": {"HSE06": ["0.34 (×2): up, filled, 42% on Os, 30% on S, 26% on Mo", "0.73: up, filled, 36% on S, 33% on Mo, 31% on Os", "0.81: up, filled, 39% on Mo, 32% on Os, 29% on S", "1.01: up, filled, 38% on Mo, 34% on Os, 28% on S", "0.49: down, filled, 44% on Os, 31% on S, 25% on Mo", "0.56: down, filled, 46% on Os, 30% on S, 24% on Mo", "0.86: down, filled, 37% on S, 34% on Mo, 29% on Os", "1.19: down, filled, 41% on Mo, 31% on Os, 28% on S", "2.07: down, empty, 44% on Mo, 29% on S, 28% on Os"], "r²SCAN+rVV10 with spin–orbit coupling": ["0.25: filled", "0.31: filled", "0.40: filled", "0.49: filled", "0.70: filled", "0.73: filled", "0.82: filled", "0.98: filled", "1.10: filled", "1.42: empty"]}, "charge_correction_eV": 0.73, "nearest_atoms": ["Os 0.00 0.00 2.70", "S -1.67 -0.96 1.70", "S 1.73 -0.93 1.72", "S 0.05 1.96 1.72", "Mo 0.01 0.00 0.04"], "next_states_found": [{"higher_by_eV": {"HSE06": 0.48}, "net_spin_μB": 3, "structure": "One Os lies 1.21 Å beyond the sheet's outer plane of atoms, in line with a site of Mo along the normal, with 3 S at 2.22 Å and 1 Mo at 2.74 Å."}]}], "lowest_neutral_shapes_of_the_search": [{"method": "r²SCAN+rVV10, roughly, in the small cell", "above_the_lowest_eV": 0.0, "net_spin_μB": 2, "structure": "One Os lies 1.10 Å beyond the sheet's outer plane of atoms, in line with a site of Mo along the normal, with 3 S at 2.21 Å and 1 Mo at 2.66 Å."}, {"method": "r²SCAN+rVV10, roughly, in the small cell", "above_the_lowest_eV": 0.62, "net_spin_μB": 2, "structure": "One Os lies 0.80 Å beyond the sheet's outer plane of atoms, in a hollow, with 3 S at 2.17 Å and 3 Mo at 2.96 (×2) and 2.97 Å."}, {"method": "r²SCAN+rVV10, roughly, in the small cell", "above_the_lowest_eV": 1.41, "net_spin_μB": 4, "structure": "One Os lies 1.56 Å beyond the sheet's outer plane of atoms, in a hollow, with 3 S at 2.38 Å."}], "the_same_neutral_atoms_as_another_defect": {"lower_by_eV": {"HSE06": 0.42, "r²SCAN+rVV10": 0.59}, "method": "HSE06", "net_spin_μB": 2, "structure": "One S lies 2.02 Å outwards and 0.63 Å sideways from a site of S, with 1 Os at 2.08 Å. From it, that site's other neighbours are 3 Mo at 3.65 and 4.31 (×2) Å. One Os lies 0.39 Å outwards and 0.65 Å sideways from a site of S, with 3 S at 2.08 and 2.54 (×2) Å and 4 Mo at 2.62 (×2), 2.99 and 3.51 Å."}, "run_times": ["r²SCAN+rVV10 single point in our DFT code (48 atoms): 16 s on 4 vCPUs (AMD EPYC).", "r²SCAN+rVV10 rough relaxations of the search, up to eight in turn, in our DFT code, 18 runs (49 atoms): 63 to 3,003 s each on 4 vCPUs (AMD EPYC 9755).", "relaxations with a learned potential, and not DFT (49 atoms): 3 s on one shared H100.", "r²SCAN+rVV10 single point in our DFT code, 6 runs (108 to 109 atoms): 28 to 323 s each on 16 vCPUs (AMD EPYC, AMD EPYC 9755).", "r²SCAN+rVV10 relaxation in our DFT code, 15 runs (109 atoms): 91 to 482 s each on 16 vCPUs (AMD EPYC 9755, Intel Xeon 6975P-C).", "HSE06 single point in our DFT code (108 atoms): 13 s on one H200.", "HSE06 relaxation in our DFT code, 12 runs (109 atoms): 12 to 43 s each on one H100.", "r²SCAN+rVV10 search for a lower electronic state in our DFT code, 5 runs (109 atoms): 346 to 722 s each on 16 vCPUs (AMD EPYC 9755).", "HSE06 search for a lower electronic state in our DFT code, 5 runs (109 atoms): 28 to 52 s each on one H100.", "screened hybrid single point in our DFT code (108 atoms): 24 s on one H200.", "screened hybrid single point with a search for a lower electronic state in our DFT code, 4 runs (109 atoms): 52 to 145 s each on one H100.", "rev-vdW-DF2 single point in our DFT code (108 atoms): 21 s on 16 vCPUs (AMD EPYC).", "rev-vdW-DF2 relaxation with a search for a lower electronic state in our DFT code, 4 runs (109 atoms): 100 to 276 s each on 16 vCPUs (AMD EPYC 9755).", "r²SCAN+rVV10 spin–orbit single point in our DFT code (108 atoms): 11 s on one H200.", "r²SCAN+rVV10 spin–orbit single point with a search for a lower electronic state in our DFT code, 4 runs (109 atoms): 21 to 47 s each on one H100."]}